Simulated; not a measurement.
{"formula": "CaRuIrAs2", "space_group": "I-4m2", "property": "optical response and colour of a metal", "method": {"name": "r²SCAN", "program": "dft", "known_error": "In our tests on 21 metals, its reflectance near 633 nm missed the measured one by 4 percentage points in the median, but by 19 to 28 in copper, TiN and AuAl₂, and in an earlier test by 38 in VN."}, "notes": ["The spectrum is that of independent particles, without local fields or spin–orbit coupling. The free electrons' damping isn't calculated, but taken as 0.1 eV. The transitions between bands are smeared by 0.1 eV, and their lifetimes, which would smooth peaks and dips, are left out.", "A reflectance is a flat surface's at normal incidence, and the colour is that of its mirror reflection in daylight. They and ε are means over polarisations. The film is free-standing and has that mean ε, and the sunlight is AM1.5G. The sphere is far smaller than the wavelength, and a value for a range is a mean over photon energy.", "The lowest plasmon is taken as the first energy at which ε₁ rises through zero with an ε₂ under 2, or under 5 if that zero is sharp. The strongest peak of energy loss can lie far higher. Over 8 eV ε₁ often grazes zero, so the plasmon can be many eV wide, and another zero could have counted. Its energy hasn't been tested against measurement."], "structure": {"cell": {"a": 4.099, "c": 11.176}, "sites": [["Ca", "2a", 0, 0, 0], ["Ru", "2c", 0, 0.5, 0.25], ["Ir", "2d", 0, 0.5, 0.75], ["As", "4e", 0, 0, 0.3668]], "relaxed_in": "r²SCAN", "starting_structure": "a calculated one from the Alexandria database"}, "values": {"unscreened_plasma_energy_of_free_electrons_eV": 3.92, "polarisation_of_plasmon_and_onset": "none, as they are those of the mean ε", "lowest_plasmon_eV": 19.41, "interband_onset_eV": null, "reflectance_percent": {"450 nm": 45, "550 nm": 45, "633 nm": 48, "650 nm": 49}, "permittivity_at_633_nm": {"ε1": 3.8, "ε2": 16}, "interband_ε2": {"0.5 eV": 20, "0.75 eV": 24, "1 eV": 16, "1.25 eV": 13, "1.5 eV": 15, "2 eV": 16, "3 eV": 10, "5 eV": 9.6}, "colour_CIELAB": {"L*": 73, "a*": 3, "b*": 1, "C*": 3}, "sunlight_absorbed_by_an_opaque_piece_percent": 50, "daylight_through_a_10_nm_film_percent": 31, "width_of_hyperbolic_range_eV": 0.0, "absorption_of_a_small_sphere_in_water_um2_per_um3": {"400 to 700 nm": 18, "700 to 1350 nm": 5.8}, "mean_interband_ε2_from_800_to_2500_nm": 18}, "ground_state": {"method": "r²SCAN", "program": "dft", "energy_above_hull_meV_per_atom": 32, "magnetic_order": "none"}, "notes_on_the_results": {"notes": ["The free electrons' plasma energy is 3.92 eV (3.9 across c and 4.0 along c). The mean ε₁ first rises through zero at 1.07 eV, but with an ε₂ of 16 that is too damped to count as a plasmon. The lowest zero that is sharp, or has little loss, is the plasmon at 19.41 eV.", "Up to 8 eV, the mean ε₂ of the transitions between bands has local peaks of 27 at 0.6 eV, 18 at 1.8 eV, 16 at 2.6 eV and 11 at 4.7 eV. It is already over 1 at 0.3 eV, the lowest energy that is looked at, so no onset is given. A clear window, in which it stays under 1 just above the plasmon, is looked for only where the plasmon lies under 5 eV.", "At 633 nm, by axis, ε is 6.8 + 20i across c and −2.1 + 8.9i along c. Depending on the polarisation, it reflects 49% across c and 46% along c, a contrast of 4 points by the unrounded values.", "Between 0.5 and 5 eV, a small sphere of it in water absorbs with its most prominent peak at 4.16 eV, where its cross-section for each volume is 34 μm² per μm³ and ε is 0.76 + 7.9i for the polarisation that absorbs most. By 5 eV that cross-section has risen further, to 47. The sphere's plasmon needs ε₁ near −3.5 and a small ε₂.", "From 0.78 eV to 2.49 eV, ε₁ is negative for one polarisation and positive for another, and that is the widest of several such stretches. But to count as hyperbolic it has to be larger in size than ε₂ in both, and no such range is 0.05 eV wide. Within that stretch it comes nearest at 1.10 eV, where ε is 10 + 12i across c and −18 + 21i along c."]}, "run_times": {"this_property": ["r²SCAN single point with independent-particle optics (5 atoms, 800 k-points, 400-point k-mesh for the optics, 81 bands, k·p interpolation between the k-points): 59 s on 4 vCPUs (AMD EPYC)."]}}